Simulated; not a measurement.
{"material": "Pd(111) on Ta₂O₅(111) (B-type pentoxide structure)", "family": "metal films on oxides and halides", "design": {"metal": "Pd(111)", "substrate": "Ta2O5(111)"}, "interface": "Pd(111) on Ta₂O₅(111) (B-type pentoxide structure)", "metal_structure": "fcc", "model": "A clean film on a clean face, at 0 K. It is strained to a common cell with at least six of its atoms to a layer, and never to a smaller one or a multiple of that, even where the two lattices match, so it usually meets the face at many different sites. The work of adhesion is the work to part them, or twice the metal's surface energy if that is less. The contact angle follows from it by the Young–Dupré equation.", "method": "r²SCAN+rVV10 with PAW at 450 eV, in the DFT code. The learned potential PET-MAD searched for the face's reconstruction and the film's placing, and DFT relaxed the lowest that it found, with the ceramic's lower half held and the film's outer layers rigid. There is no dipole correction. Each material's crystal and surface energy, and an insulator's band edges, were calculated once beforehand, and aren't among this design's timed runs.", "check_against_measurements": {"summary": "The work of adhesion was compared with published wetting, mostly read at second hand (Harding 1970, Ogino 1973, Li 1992, Gladkikh 2015, and others). Nearly all is of liquid drops, whose works were divided by 0.78, the median ratio of the liquids' measured tensions to the calculated surface energies. On 46 pairs, changes were 0.73 J/m² off, against 0.84 for predicting none, but changes of substrate alone were no better than predicting none, and Fe, Co and Ni on silica came out about 1 J/m² too low. So the least change is supported only for a change of metal. A single contact angle, fitted to all pairs, does better, at 0.60. Pairs that reacted in the laboratory were left out, though some are allowed here, such as Ti on MgO. The angle was not scored, and the height and the barrier are unchecked. Three pairs that were found later, on Y₂O₃ and BaTiO₃, were missed by 0.4 to 0.6 J/m², and leave those figures nearly as they are. Only 16 of the listed crystals were compared, so the rest are unchecked, as are films of Sb, Bi and compounds.", "properties": {"work of adhesion": {"bar": "missed, with an error in a change of 0.73 J/m² where at most 0.45 was allowed, and 73% of signs right where 80% were needed", "least_change_taken_as_resolved": "0.8 J/m²"}}, "failed": {"a work of adhesion's change between two substrates": "an error in a change of 0.68 J/m², against a bar of 0.45 and 0.60 for predicting no change"}}, "warnings": ["There is no Hubbard U, and no spin unless the metal is a magnet, so electrons that pass to the oxide's cations are poorly described."], "work_of_adhesion_J_per_m2": 1.07, "work_to_part_J_per_m2": 1.07, "work_to_part_before_sides_relax_J_per_m2": 1.63, "work_to_part_by_PET_MAD_J_per_m2": 0.67, "given_back_as_sides_relax_J_per_m2": {"film": 0.04, "ceramic": 0.52}, "contact_angle_degrees": 116, "metal_surface_energy_J_per_m2": 1.89, "ceramic_surface_energy_mean_of_both_faces_J_per_m2": 1.17, "first_layer_above_highest_ceramic_atom_angstrom": 1.87, "first_layer_to_nearest_ceramic_atom": {"Pd–O": {"least_angstrom": 2.05, "mean_angstrom": 2.62, "film_atoms": 15, "film_atoms_near_the_least": 5, "near_means_within_angstrom": 0.35}, "Pd–Ta": {"least_angstrom": 2.63, "mean_angstrom": 3.32, "film_atoms": 15, "film_atoms_near_the_least": 4, "near_means_within_angstrom": 0.35}}, "in_the_top_angstrom_of_a_cell_of_the_bare_face": "5 O and 2 Ta", "area_angstrom2": 100.1, "film_principal_strains": [0.0448, -0.0257], "angle_as_laid_between_film_shortest_in_plane_bond_and_face_shortest_repeat_degrees": 0.0, "k_mesh": [3, 3, 1], "electron_barrier_with_HSE06_edges_eV": 1.72, "ceramic_HSE06_gap_on_its_mesh_eV": 4.79, "barrier_range_over_the_middle_atoms_eV": 0.48, "barrier_definition": "The bulk's HSE06 conduction edge, lined up on the electrostatic potential at the slab's middle atoms, less the slab's r²SCAN+rVV10 Fermi level. The range is the span of those atoms' line-ups. That span is between single sites of a thin, relaxed slab, and isn't the mean's error. In 173 test designs the innermost atoms alone moved the mean by at most about 0.25 eV.", "bulk_HSE06_and_r2SCAN_edges_seconds_on_16_CPUs": 100, "crystals": ["Ta₂O₅ is indexed in C2/c, with a = 12.782 Å, b = 4.846 Å, c = 5.512 Å, β = 104.2°, as DFT relaxed it. It started from the Crystallography Open Database's entry 1528678, of Nb2O5, which PET-MAD relaxed first."], "structure_relaxed_by_PET_MAD": {"cell_angstrom": [[6.382, 7.325, 0.0], [-7.287, 7.325, 0.0], [0.0, 0.0, 29.031]], "elements": ["O", "O", "O", "O", "O", "O", "Ta", "Ta", "O", "O", "Ta", "Ta", "O", "O", "O", "O", "Ta", "Ta", "O", "O", "Ta", "Ta", "O", "O", "O", "O", "O", "O", "O", "O", "O", "O", "O", "O", "Ta", "Ta", "O", "O", "Ta", "Ta", "O", "O", "O", "O", "Ta", "Ta", "O", "O", "Ta", "Ta", "O", "O", "O", "O", "O", "O", "O", "O", "O", "O", "O", "O", "Ta", "Ta", "O", "O", "Ta", "Ta", "O", "O", "O", "O", "Ta", "Ta", "O", "O", "Ta", "Ta", "O", "O", "O", "O", "O", "O", "Pd", "Pd", "Pd", "Pd", "Pd", "Pd", "Pd", "Pd", "Pd", "Pd", "Pd", "Pd", "Pd", "Pd", "Pd", "Pd", "Pd", "Pd", "Pd", "Pd", "Pd", "Pd", "Pd", "Pd", "Pd", "Pd", "Pd", "Pd", "Pd", "Pd", "Pd", "Pd", "Pd", "Pd", "Pd", "Pd", "Pd", "Pd", "Pd", "Pd", "Pd", "Pd", "Pd", "Pd", "Pd", "Pd", "Pd", "Pd", "Pd", "Pd", "Pd", "Pd", "Pd", "Pd", "Pd", "Pd", "Pd", "Pd", "Pd", "Pd"], "positions_angstrom": [[-4.645, 8.37, 5.5], [2.19, 8.37, 5.5], [0.061, 6.979, 5.936], [-6.774, 6.979, 5.936], [0.587, 2.85, 6.247], [0.134, 10.175, 6.247], [-4.797, 9.995, 6.421], [2.038, 9.995, 6.421], [-2.813, 10.106, 6.409], [-2.36, 2.781, 6.409], [2.071, 6.576, 6.381], [-4.764, 6.576, 6.381], [2.413, 4.797, 5.952], [-4.421, 4.797, 5.952], [-1.481, 12.278, 7.202], [-1.029, 4.953, 7.202], [-1.327, 10.454, 7.468], [-0.874, 3.128, 7.468], [3.934, 6.97, 7.013], [-2.901, 6.97, 7.013], [5.79, 6.835, 7.433], [-1.045, 6.835, 7.433], [1.188, 6.394, 7.989], [-5.647, 6.394, 7.989], [-4.906, 9.376, 8.139], [1.929, 9.376, 8.139], [-0.65, 8.605, 8.318], [-0.198, 1.28, 8.318], [0.588, 3.772, 9.036], [0.135, 11.097, 9.036], [-2.442, 10.436, 9.109], [-1.99, 3.111, 9.109], [-1.509, 13.452, 9.492], [-1.056, 6.126, 9.492], [1.007, 5.528, 9.813], [0.554, 12.854, 9.813], [2.915, 5.445, 9.83], [-3.92, 5.445, 9.83], [1.219, 1.891, 9.84], [0.767, 9.217, 9.84], [-5.733, 7.46, 10.263], [1.102, 7.46, 10.263], [-2.856, 8.036, 10.404], [3.978, 8.036, 10.404], [4.341, 6.277, 10.801], [-2.494, 6.277, 10.799], [-4.657, 10.021, 10.828], [2.178, 10.003, 10.847], [-2.734, 9.975, 10.822], [-2.278, 2.651, 10.829], [-0.724, 9.412, 11.128], [-0.27, 2.095, 11.123], [0.646, 5.023, 11.566], [0.199, 12.359, 11.575], [-2.359, 11.711, 11.669], [-1.911, 4.39, 11.664], [5.684, 6.858, 12.329], [-1.154, 6.862, 12.31], [3.092, 6.176, 12.42], [-3.747, 6.217, 12.413], [-2.789, 9.146, 12.87], [4.077, 9.136, 12.909], [-0.778, 8.597, 13.206], [-0.293, 1.287, 13.202], [-5.637, 8.616, 13.148], [1.163, 8.503, 13.236], [-0.932, 12.316, 13.198], [-0.475, 5.001, 13.193], [-0.227, 3.219, 13.636], [-0.688, 10.521, 13.62], [-4.57, 11.015, 14.127], [2.261, 10.996, 13.94], [-4.18, 9.181, 14.122], [2.622, 9.169, 14.126], [0.93, 5.731, 14.23], [0.47, 12.966, 14.288], [2.926, 5.635, 14.138], [-3.913, 5.598, 14.108], [-2.437, 12.609, 14.434], [-2.009, 5.297, 14.387], [-1.13, 8.079, 14.881], [5.98, 8.07, 14.898], [-3.916, 7.412, 14.902], [3.112, 7.43, 14.92], [6.256, 12.379, 16.84], [4.986, 9.972, 16.808], [10.11, 14.847, 16.936], [8.933, 12.362, 16.902], [4.74, 14.864, 16.843], [3.524, 12.386, 16.766], [2.286, 9.943, 16.688], [7.413, 14.862, 16.896], [3.134, 17.261, 16.716], [1.922, 14.86, 16.903], [0.748, 12.373, 16.716], [5.921, 17.295, 16.771], [7.724, 9.946, 16.797], [-0.835, 14.827, 16.817], [4.355, 19.674, 16.702], [7.608, 13.278, 19.102], [6.386, 10.832, 19.073], [5.153, 8.395, 19.077], [10.353, 13.253, 19.083], [6.081, 15.754, 19.091], [4.872, 13.299, 19.05], [3.648, 10.849, 19.036], [8.798, 15.759, 19.096], [4.566, 18.182, 19.013], [3.364, 15.724, 19.07], [2.144, 13.248, 19.046], [7.296, 18.183, 19.003], [1.842, 18.114, 19.076], [0.611, 15.692, 19.057], [-0.598, 13.281, 18.997], [8.995, 14.144, 21.285], [7.779, 11.702, 21.285], [6.563, 9.26, 21.285], [5.347, 6.818, 21.285], [7.477, 16.585, 21.285], [6.261, 14.144, 21.285], [5.045, 11.702, 21.285], [3.829, 9.26, 21.285], [5.959, 19.027, 21.285], [4.743, 16.585, 21.285], [3.527, 14.144, 21.285], [2.311, 11.702, 21.285], [3.226, 19.027, 21.285], [2.01, 16.585, 21.285], [0.794, 14.144, 21.285], [6.362, 12.516, 23.532], [5.146, 10.074, 23.532], [10.312, 14.958, 23.532], [9.096, 12.516, 23.532], [4.844, 14.958, 23.532], [3.628, 12.516, 23.532], [2.412, 10.074, 23.532], [7.578, 14.958, 23.532], [3.326, 17.399, 23.532], [2.11, 14.958, 23.532], [0.894, 12.516, 23.532], [6.06, 17.399, 23.532], [7.88, 10.074, 23.532], [-0.624, 14.958, 23.532], [4.542, 19.841, 23.532]]}, "structure_relaxed_by_DFT": {"cell_angstrom": [[6.382, 7.325, 0.0], [-7.287, 7.325, 0.0], [0.0, 0.0, 29.031]], "elements": ["O", "O", "O", "O", "O", "O", "Ta", "Ta", "O", "O", "Ta", "Ta", "O", "O", "O", "O", "Ta", "Ta", "O", "O", "Ta", "Ta", "O", "O", "O", "O", "O", "O", "O", "O", "O", "O", "O", "O", "Ta", "Ta", "O", "O", "Ta", "Ta", "O", "O", "O", "O", "Ta", "Ta", "O", "O", "Ta", "Ta", "O", "O", "O", "O", "O", "O", "O", "O", "O", "O", "O", "O", "Ta", "Ta", "O", "O", "Ta", "Ta", "O", "O", "O", "O", "Ta", "Ta", "O", "O", "Ta", "Ta", "O", "O", "O", "O", "O", "O", "Pd", "Pd", "Pd", "Pd", "Pd", "Pd", "Pd", "Pd", "Pd", "Pd", "Pd", "Pd", "Pd", "Pd", "Pd", "Pd", "Pd", "Pd", "Pd", "Pd", "Pd", "Pd", "Pd", "Pd", "Pd", "Pd", "Pd", "Pd", "Pd", "Pd", "Pd", "Pd", "Pd", "Pd", "Pd", "Pd", "Pd", "Pd", "Pd", "Pd", "Pd", "Pd", "Pd", "Pd", "Pd", "Pd", "Pd", "Pd", "Pd", "Pd", "Pd", "Pd", "Pd", "Pd", "Pd", "Pd", "Pd", "Pd", "Pd", "Pd"], "positions_angstrom": [[-4.645, 8.37, 5.5], [2.19, 8.37, 5.5], [0.061, 6.979, 5.936], [-6.774, 6.979, 5.936], [0.587, 2.85, 6.247], [0.134, 10.175, 6.247], [-4.797, 9.995, 6.421], [2.038, 9.995, 6.421], [-2.813, 10.106, 6.409], [-2.36, 2.781, 6.409], [2.071, 6.576, 6.381], [-4.764, 6.576, 6.381], [2.413, 4.797, 5.952], [-4.421, 4.797, 5.952], [-1.481, 12.278, 7.202], [-1.029, 4.953, 7.202], [-1.327, 10.454, 7.468], [-0.874, 3.128, 7.468], [3.934, 6.97, 7.013], [-2.901, 6.97, 7.013], [5.79, 6.835, 7.433], [-1.045, 6.835, 7.433], [1.188, 6.394, 7.989], [-5.647, 6.394, 7.989], [-4.906, 9.376, 8.139], [1.929, 9.376, 8.139], [-0.65, 8.605, 8.318], [-0.198, 1.28, 8.318], [0.588, 3.772, 9.036], [0.135, 11.097, 9.036], [-2.442, 10.436, 9.109], [-1.99, 3.111, 9.109], [-1.509, 13.452, 9.492], [-1.056, 6.126, 9.492], [1.007, 5.528, 9.813], [0.554, 12.854, 9.813], [2.915, 5.445, 9.83], [-3.92, 5.445, 9.83], [1.219, 1.891, 9.84], [0.767, 9.217, 9.84], [-5.733, 7.46, 10.263], [1.102, 7.46, 10.263], [-2.856, 8.036, 10.404], [3.978, 8.036, 10.404], [4.335, 6.279, 10.816], [-2.498, 6.278, 10.806], [-4.662, 10.028, 10.829], [2.174, 10.013, 10.841], [-2.74, 9.975, 10.832], [-2.282, 2.65, 10.84], [-0.72, 9.424, 11.111], [-0.264, 2.106, 11.108], [0.648, 5.029, 11.561], [0.199, 12.365, 11.569], [-2.357, 11.714, 11.658], [-1.907, 4.396, 11.649], [5.692, 6.866, 12.308], [-1.146, 6.867, 12.285], [3.095, 6.207, 12.402], [-3.75, 6.245, 12.385], [-2.775, 9.161, 12.856], [4.09, 9.164, 12.885], [-0.769, 8.598, 13.186], [-0.291, 1.291, 13.189], [-5.643, 8.604, 13.165], [1.161, 8.516, 13.221], [-0.929, 12.319, 13.198], [-0.473, 5.006, 13.193], [-0.214, 3.228, 13.623], [-0.678, 10.53, 13.607], [-4.588, 11.034, 14.018], [2.239, 11.025, 13.852], [-4.177, 9.209, 14.126], [2.615, 9.207, 14.116], [0.919, 5.765, 14.213], [0.462, 13.006, 14.271], [2.911, 5.638, 14.126], [-3.921, 5.61, 14.08], [-2.44, 12.625, 14.394], [-2.015, 5.308, 14.345], [-1.11, 8.058, 14.848], [5.932, 8.067, 14.874], [-3.88, 7.418, 14.86], [3.12, 7.452, 14.857], [6.237, 12.362, 16.775], [4.958, 9.97, 16.753], [10.104, 14.843, 16.864], [8.923, 12.361, 16.818], [4.711, 14.852, 16.79], [3.507, 12.368, 16.71], [2.25, 9.928, 16.617], [7.397, 14.832, 16.819], [3.115, 17.259, 16.637], [1.89, 14.871, 16.83], [0.734, 12.364, 16.664], [5.889, 17.292, 16.732], [7.699, 9.946, 16.735], [-0.843, 14.82, 16.771], [4.341, 19.66, 16.653], [7.606, 13.272, 19.03], [6.385, 10.828, 19.002], [5.155, 8.388, 19.008], [10.354, 13.246, 19.012], [6.086, 15.741, 19.018], [4.868, 13.284, 18.986], [3.639, 10.833, 18.971], [8.799, 15.743, 19.026], [4.548, 18.165, 18.943], [3.366, 15.707, 19.002], [2.142, 13.243, 18.973], [7.292, 18.172, 18.942], [1.83, 18.108, 19.001], [0.617, 15.679, 18.993], [-0.6, 13.261, 18.934], [9.01, 14.143, 21.202], [7.794, 11.702, 21.202], [6.578, 9.26, 21.202], [5.362, 6.818, 21.202], [7.492, 16.585, 21.202], [6.276, 14.143, 21.202], [5.06, 11.702, 21.202], [3.844, 9.26, 21.202], [5.974, 19.027, 21.202], [4.758, 16.585, 21.202], [3.542, 14.143, 21.202], [2.326, 11.702, 21.202], [3.24, 19.027, 21.202], [2.024, 16.585, 21.202], [0.808, 14.143, 21.202], [6.376, 12.515, 23.449], [5.16, 10.074, 23.449], [10.326, 14.957, 23.449], [9.11, 12.515, 23.449], [4.859, 14.957, 23.449], [3.643, 12.515, 23.449], [2.427, 10.074, 23.449], [7.592, 14.957, 23.449], [3.341, 17.399, 23.449], [2.125, 14.957, 23.449], [0.909, 12.515, 23.449], [6.075, 17.399, 23.449], [7.894, 10.074, 23.449], [-0.609, 14.957, 23.449], [4.557, 19.841, 23.449]]}, "notes_on_the_results": {"warnings": ["Relaxed from where they part, the two sides would give 1.15 J/m². The work to part is less, since a side lies lower when it's relaxed as it was first made."]}, "run_times": ["search of a film's placings with PET-MAD (144 atoms): 249 s on 16 vCPUs (AMD EPYC).", "r²SCAN+rVV10 relaxation of a slab, 5 runs (60 to 144 atoms): 51 to 543 s each on 16 vCPUs (AMD EPYC, Intel Xeon).", "r²SCAN+rVV10 levels of a slab (144 atoms): 178 s on 16 vCPUs (Intel Xeon)."]}